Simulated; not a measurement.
{"formula": "Pb2NbO2(SeO3)2Cl", "space_group": "P2_1", "property": "relaxed structure and ground state", "method": {"name": "revPBE+D3", "program": "dft", "in_general": "The crystal is relaxed with density functional theory in a plane-wave PAW code, using revPBE+D3, with spin. That is revPBE, a GGA functional, with the D3(BJ) correction for dispersion forces. DFT starts from a learned potential's guess (PET-MAD or PET-OMat) where that lies near the starting structure, and from the starting structure too where the guess goes far. A few collinear magnetic orders are tried wherever a moment survives, and the relaxation keeps the starting symmetry unless such an order lowers it. All this is at 0 K, for perfectly ordered crystals, without zero-point energy, spin–orbit coupling or a Hubbard U.", "caveats": ["Spin–orbit coupling, which is left out, may narrow this gap. In our tests on 186 insulators with lead, pooled over methods from PBE and r²SCAN to hybrids and G₀W₀, it took 0.3 eV off the gap in the median, and up to 1.4."]}, "caution": "Some of these results are doubtful; see the notes after them.", "values": {"volume_Å3_per_atom": 17.06, "density_g_per_cm3": 5.76, "formation_energy_eV_per_atom": -1.403, "band_gap_eV": 2.46, "least_direct_gap_eV": 2.51, "magnetic_order": "none"}, "structure": {"cell": {"a": 8.538, "b": 5.481, "c": 10.914, "beta": 110.76}, "sites": [["Pb", "2a", 0.1842, 0, 0.1924], ["Pb", "2a", 0.2901, 0.4786, 0.5192], ["Nb", "2a", 0.3429, 0.4823, 0.9384], ["Se", "2a", 0.126, 0.9802, 0.8072], ["Se", "2a", 0.4878, 0.4667, 0.2729], ["Cl", "2a", 0.1194, 0.9515, 0.4513], ["O", "2a", 0.0802, 0.4257, 0.2608], ["O", "2a", 0.1227, 0.2553, 0.8899], ["O", "2a", 0.1793, 0.7729, 0.9416], ["O", "2a", 0.3215, 0.3979, 0.1304], ["O", "2a", 0.3238, 0.5504, 0.774], ["O", "2a", 0.421, 0.7269, 0.3282], ["O", "2a", 0.4439, 0.2498, 0.3725], ["O", "2a", 0.4666, 0.1736, 0.9595]], "relaxed_in": "revPBE+D3", "starting_structure": "a measured one from the Crystallography Open Database", "before_relaxation": {"space_group": "P2_1", "cell": {"a": 8.511, "b": 5.415, "c": 10.73, "beta": 111.75}, "sites": [["Pb", "2a", 0.1832, 0, 0.1984], ["Pb", "2a", 0.3039, 0.458, 0.5168], ["Nb", "2a", 0.341, 0.4547, 0.9334], ["Se", "2a", 0.1165, 0.9561, 0.7982], ["Se", "2a", 0.4852, 0.449, 0.2735], ["Cl", "2a", 0.1339, 0.9346, 0.4528], ["O", "2a", 0.0914, 0.4043, 0.267], ["O", "2a", 0.1236, 0.2253, 0.8846], ["O", "2a", 0.174, 0.7423, 0.9293], ["O", "2a", 0.3194, 0.3875, 0.1291], ["O", "2a", 0.3281, 0.5164, 0.7678], ["O", "2a", 0.4209, 0.701, 0.3358], ["O", "2a", 0.44, 0.2256, 0.3682], ["O", "2a", 0.4679, 0.1475, 0.9633]]}}, "measured": ["Measured at an unlisted temperature: a = 8.511 Å, b = 5.415 Å, c = 10.730 Å and β = 111.75° (Cao et al., Chemical Communications, 2013; COD 7109946). The relaxed volume is 4.0% larger. In the measured cell, the relaxed fractional coordinates put every atom within 0.14 Å of its measured place. One Pb atom's nearest Cl in the measured crystal lies at 2.93 Å, and in the relaxed one those two lie 3.08 Å apart. Either the calculation or the measurement may be at fault, since published coordinates are often much less sure than the cell."], "notes_on_the_results": {"notes": ["Relaxed Pb₂NbO₂(SeO₃)₂Cl: space group P2_1, 28 atoms in the primitive cell, 17.06 Å³ per atom, 5.76 g/cm³", "Neighbours: Pb1 has 6 O at 2.53 to 2.99 Å and 1 Cl at 3.08 Å [1 more O at 3.28 Å]. Pb2 has 6 O at 2.62 to 3.02 Å and 2 Cl at 2.94 and 3.20 Å [1 more Cl at 3.63 Å]. Nb has 6 O at 1.78 to 2.22 Å [NbO₆ octahedron, uneven bonds, angles 76 to 103°]. Se1 and Se2 have 3 O at 1.68 to 1.78 Å [SeO₃ trigonal pyramid]. Cl has 3 Pb (1 at 2.94, 1 at 3.08 and 1 at 3.20 Å). O1 has 1 Se at 1.68 Å and 2 Pb at 2.69 and 2.77 Å. O2, O3 and O4 have 1 Se at 1.74 to 1.78 Å, 1 Nb at 2.13 to 2.22 Å (Se–O–Nb 116 to 119°) and 1 Pb at 2.67 to 2.99 Å. O5 has 1 Nb at 1.78 Å and 1 Pb at 2.72 Å (Nb–O–Pb 160°). O6 and O7 have 1 Se at 1.72 to 1.74 Å and 3 Pb at 2.53 to 3.02 Å. O8 has 2 Nb at 1.92 and 1.96 Å (148° apart). The shortest Pb–Se distance is 3.52 Å and Nb–Nb 3.74 Å.", "Formation energy: −1.403 eV per atom, from fcc Pb (space group Fm-3m), bcc Nb (space group Im-3m), trigonal Se (space group P3_121), Cl₂ molecules and O₂ molecules.", "D3's coefficients for Pb aren't steady in this crystal. As its lengths go from 85% to 102%, their change moves D3's energy by 24 meV per atom, by the program s-dftd3. In our tests of HSE06+D3, crystals in which it moved by over 8 meV per atom typically came out 2% larger in volume than in r²SCAN+rVV10, and others 3% smaller. So this cell and its energy may be false.", "Magnetism: no moments survive from a start with parallel spins.", "Band gap (revPBE+D3): 2.46 eV, indirect, from a point near k = (0, 0.27, 0.5) to Γ. The least direct gap is 2.51 eV, at the zone-boundary point k = (0, 0, 0.5). Spin–orbit coupling, which is left out, may narrow this gap. In our tests on 186 insulators with lead, pooled over methods from PBE and r²SCAN to hybrids and G₀W₀, it took 0.3 eV off the gap in the median, and up to 1.4. Here k is in the reciprocal axes of the conventional cell."], "on_the_method": {"caveats": ["D3's coefficients for Pb aren't steady in this crystal. As its lengths go from 85% to 102%, their change moves D3's energy by 24 meV per atom, by the program s-dftd3. In our tests of HSE06+D3, crystals in which it moved by over 8 meV per atom typically came out 2% larger in volume than in r²SCAN+rVV10, and others 3% smaller. So this cell and its energy may be false.", "D3's coefficients change steeply with this crystal's size, which may have given it a false cell, energy, modulus or magnetic order."]}}, "run_times": {"this_calculation": ["The learned potential PET-MAD, first guess at the structure, which DFT may not use (28 atoms): 14 s on 4 vCPUs (AMD EPYC).", "revPBE+D3 single point (28 atoms, 24 k-points, spin-polarised): 31 s on 4 vCPUs (AMD EPYC).", "revPBE+D3 relaxation, 3 runs (28 atoms): from 12 s (24 k-points, 2 steps) to 29 s (96 k-points, 2 steps) on 16 vCPUs, summing to 62 s.", "revPBE+D3 single point with band energies (28 atoms, 24 k-points, bands at 58 k-points): 51 s on 16 vCPUs (Intel Xeon).", "revPBE+D3 single point with band energies, 2 runs (28 atoms, 24 k-points): 17 s (bands at 9 k-points) and 22 s (bands at 19 k-points) on 4 vCPUs (AMD EPYC).", "s-dftd3, D3 dispersion energies at several volumes (28 atoms): 1 s on 4 vCPUs (AMD EPYC).", "Together these used 36 vCPU-minutes."]}}